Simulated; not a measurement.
{"formula": "Rb2Li3Br5", "space_group": "C2/m", "property": "electric field gradients and quadrupole couplings", "method": {"name": "r²SCAN+rVV10", "program": "dft", "known_error": "In our tests on 74 crystals, 83 quadrupole couplings of various elements lay typically 10% from the measured ones, and within 25% four times in five, though small ones can be far off."}, "notes": ["The gradients are for atoms at rest. Vzz is the tensor's principal value of largest size. A coupling is the size of eQVzz/h, for the isotope's tabulated quadrupole moment Q (Stone, IAEA, INDC(NDS)-0833, 2021). A site's number counts its element's sites in the structure's order.", "The remaining notes are on the crystal's structure and ground state.", "The gap of a halide in r²SCAN+rVV10 is typically 25 to 35% too narrow, by our tests."], "caution": "Some of these results are doubtful; see the notes after them.", "structure": {"cell": {"a": 14.83, "b": 4.259, "c": 9.922, "beta": 116.35}, "sites": [["Rb", "4i", 0.183, 0, 0.7317], ["Li", "2a", 0, 0, 0], ["Li", "4i", 0.4433, 0, 0.7006], ["Br", "2d", 0, 0.5, 0.5], ["Br", "4i", 0.146, 0, 0.3049], ["Br", "4i", 0.3974, 0, 0.0625]], "relaxed_in": "r²SCAN+rVV10", "starting_structure": "a calculated one from the Alexandria database"}, "values": {"sites": {"Rb": {"Vzz_1e21_V_per_m2": -1.85, "asymmetry": 0.48, "isotope": "87Rb", "quadrupole_coupling_size_MHz": 5.99, "highest_NQR_line_MHz": 3.11}, "Li1": {"Vzz_1e21_V_per_m2": 0.017, "asymmetry": 0.75, "isotope": "7Li", "quadrupole_coupling_size_MHz": 0.016, "highest_NQR_line_MHz": 0.009}, "Li2": {"Vzz_1e21_V_per_m2": 0.024, "asymmetry": 0.9, "isotope": "7Li", "quadrupole_coupling_size_MHz": 0.023, "highest_NQR_line_MHz": 0.013}, "Br1": {"Vzz_1e21_V_per_m2": 6.58, "asymmetry": 0.58, "Vzz_axis": "towards a neighbouring Li", "isotope": "79Br", "quadrupole_coupling_size_MHz": 49.1, "highest_NQR_line_MHz": 25.9}, "Br2": {"Vzz_1e21_V_per_m2": 3.78, "asymmetry": 0.89, "Vzz_axis": "along b", "isotope": "79Br", "quadrupole_coupling_size_MHz": 28.2, "highest_NQR_line_MHz": 15.9}, "Br3": {"Vzz_1e21_V_per_m2": -2.46, "asymmetry": 0.07, "Vzz_axis": "at 66° to its shortest bond (to Li)", "isotope": "79Br", "quadrupole_coupling_size_MHz": 18.3, "highest_NQR_line_MHz": 9.17}}}, "ground_state": {"method": "r²SCAN+rVV10", "program": "dft", "energy_above_hull_meV_per_atom": 1, "magnetic_order": "none"}, "notes_on_the_results": {"notes": ["By Löwdin's projections, Br1's p orbital along the axis of Vzz holds 1.90 electrons, and the two across it 1.94 each on average; Br2's p orbital along the axis of Vzz holds 1.90 electrons, and the two across it 1.93 each on average; Br3's p orbital along the axis of Vzz holds 1.93 electrons, and the two across it 1.92 each on average. These counts move charge from anions to cations, so they compare only between sites with like neighbours, and to about 0.03 electron. In our tests an imbalance of under 0.2 electron followed the gradient poorly.", "Where the asymmetry is near 1, Vzz's sign and axis say little."]}, "run_times": {"this_property": ["r²SCAN+rVV10 single point with electric field gradients (10 atoms, 144 k-points): 4 s on 16 vCPUs (Intel Xeon).", "r²SCAN+rVV10 single point (10 atoms, 144 k-points): 6 s on 16 vCPUs (Intel Xeon).", "Together these used 2.7 vCPU-minutes."]}}